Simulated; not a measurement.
{"formula": "Hf0.741Ti0.259Se2", "space_group": "P-3m1", "property": "random alloy", "of": {"alloy": "Hf1-xTixSe2", "x": 0.259}, "method": {"name": "r²SCAN+rVV10 on a special quasirandom cell of 81 atoms, at 0 K and without the entropy of mixing; the gap is HSE06's without spin–orbit coupling, self-consistent on one k-point, plus what a dense mesh adds in the end members, and with degenerate band edges averaged", "program": "The DFT code, and icet 4.0 for the arrangement"}, "notes": ["Those differ slightly, which adds to the error of any difference between the runs, and can by itself fail a check.", "The distances are means over each shared site's 6 nearest atoms.", "The formation energy is relative to hcp Hf, ω-Ti (lower in r²SCAN+rVV10 than its usual form) and trigonal Se.", "Our list of phases has no other structure of this formula, so none was compared."], "structure": {"cell": {"a": 3.703, "c": 6.172}, "sites": [[{"Hf": 0.741, "Ti": 0.259}, "1a", 0, 0, 0], ["Se", "2d", "1/3", "2/3", 0.2507]], "relaxed_in": "r²SCAN+rVV10", "starting_structure": "one between the relaxed HfSe2 and TiSe2, both begun in the structure of HfSe2, which is a calculated one from the Materials Project"}, "values": {"band_gap_eV": 0.82, "band_gap_with_spin_orbit_eV": 0.66, "gap_type": "indirect", "valence_top_at": "Γ", "conduction_bottom_at": "L", "least_direct_gap_at_the_points_calculated_eV": 2.19, "bowing_at_this_x_eV": null, "end_members_gaps_in_this_structure_eV": {"HfSe2": 1.16}, "mixing_energy_meV_per_atom": 9.8, "interaction_parameter_eV_per_shared_site": 0.152, "formation_energy_eV_per_atom": -1.473, "density_g_per_cm3": 6.85, "volume_Å3_per_atom": 24.43, "volume_above_vegards_law_percent": 0.3, "mean_nearest_neighbour_distances_Å": {"Hf–Se": 2.66, "Ti–Se": 2.58}}, "ground_state": {"method": "r²SCAN+rVV10", "program": "dft", "energy_above_hull_meV_per_atom": 10}, "notes_on_the_results": {"notes": ["The gap with spin–orbit coupling is HSE06's, less the 0.16 eV that the coupling takes from r²SCAN+rVV10's gap in this cell.", "The bowing has no value, since TiSe2 has no gap in this structure.", "By a learned potential, TiSe2 would distort in this structure and gain 1 meV per atom. Its energy and volume leave that out, while the alloy's cell was free to distort, so the mixing energy may be too low, and the departure from Vegard's law may be the distortion's.", "The structure is the supercell's average, in HfSe2's symmetry, and the atoms lie up to 0.11 Å from its sites. A learned potential took the relaxation's first steps, and DFT finished it."], "on_the_method": {"known_error": "In our tests on 27 semiconductors to which it gave under 1 eV, HSE06 missed the measured gap by 0.2 eV on average."}}, "run_times": {"this_property": ["r²SCAN+rVV10 single point, 9 runs (3 atoms): from 4 s (196 k-points) to 8 s (576 k-points, spin-polarised, light settings) on 4 vCPUs, summing to 56 s.", "r²SCAN+rVV10 relaxation, 3 runs (3 atoms): from 11 s (288 k-points, 7 steps) to 17 s (600 k-points, 3 steps) on 4 vCPUs, summing to 42 s.", "r²SCAN+rVV10 relaxation, 2 runs: 11 s (3 atoms, 3,600 k-points, 6 steps) and 3.7 min (81 atoms, 2×2×2 k-mesh, 7 steps) on 16 vCPUs (AMD EPYC).", "r²SCAN+rVV10 single point with band energies, 6 runs (3 atoms): from 5 s (27 k-points, bands at 3 k-points) to 12 s (320 k-points, bands at 207 k-points) on 4 vCPUs, summing to 48 s.", "r²SCAN+rVV10 single point with band energies, 2 runs: 8 s (3 atoms, 847 k-points, bands at 1,356 k-points) and 1.7 min (81 atoms, 1 k-point, bands at 7 k-points) on 16 vCPUs.", "r²SCAN+rVV10+SOC single point with band energies, 2 runs (3 atoms): 5 s (196 k-points, bands at 10 k-points) and 8 s (27 k-points, bands at 3 k-points) on 4 vCPUs (AMD EPYC).", "r²SCAN+rVV10+SOC single point with band energies, 2 runs: 3 s (3 atoms, 196 k-points, with a search for the band edges over many further k-points) and 2.5 min (81 atoms, 1 k-point, bands at 2 k-points) on 16 vCPUs (AMD EPYC).", "The learned potential PET-MAD, first guess at the structure, which DFT may not use (3 atoms): 13 s on 4 vCPUs (AMD EPYC).", "The learned potential PET-MAD, relaxations of the shaken end members, with the choice of their supercell (81 atoms): 65 s on 4 vCPUs (Intel Xeon).", "HSE06 single point with band energies, 2 runs (3 atoms, bands at 3 k-points): 12 s (27 k-points) and 16 s (243 k-points) on 16 vCPUs (AMD EPYC).", "HSE06 single point with band energies (3 atoms, 288 k-points, bands at 3 k-points): 50 s on 16 vCPUs (AMD EPYC).", "icet and the learned potential PET-MAD, search for a special quasirandom structure, and its relaxation to start DFT from (81 atoms): 55 s on 4 vCPUs (Intel Xeon).", "HSE06 single point with unfolded bands (81 atoms, 1 k-point, bands at 3 k-points): 42 min on 32 vCPUs (AMD EPYC).", "Together these used 25 vCPU-hours.", "Of these, the runs added for a random alloy's supercell (methods run: r²SCAN+rVV10, a learned potential, HSE06, r²SCAN+rVV10+SOC) used 25 vCPU-hours.", "A calculation may also rest on runs that weren't added for it.", "Its runs, timed or not, include those on its pure end members."]}}